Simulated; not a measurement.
{"formula": "Pb2WO5", "space_group": "C2/m", "property": "electric field gradients and quadrupole couplings", "method": {"name": "r²SCAN", "program": "dft", "known_error": "In our tests on 74 crystals, 83 quadrupole couplings of various elements lay typically 10% from the measured ones, and within 25% four times in five, though small ones can be far off."}, "notes": ["The gradients are for atoms at rest. Vzz is the tensor's principal value of largest size. A coupling is the size of eQVzz/h, for the isotope's tabulated quadrupole moment Q (Stone, IAEA, INDC(NDS)-0833, 2021). A site's number counts its element's sites in the structure's order.", "Spin–orbit coupling is left out, which can move the gradients at and beside Pb and W. In our tests it moved some heavy elements' by next to nothing, and Bi's in Bi₂Se₃ by over half.", "The remaining notes are on the crystal's structure and ground state.", "In a wide-gap oxide of Ti, V, Nb, Ta, Mo or W, the gap in r²SCAN is typically 0 to 15% below the measured edge of absorption, by our tests.", "With spin–orbit coupling a gap in r²SCAN is usually too narrow, so it needn't be nearer the real one than the gap without."], "structure": {"cell": {"a": 14.28, "b": 5.835, "c": 7.381, "beta": 113.32}, "sites": [["Pb", "4i", 0.0111, 0, 0.253], ["Pb", "4i", 0.3649, 0, 0.8864], ["W", "4i", 0.3315, 0, 0.3396], ["O", "4g", 0, 0.2471, 0], ["O", "4i", 0.2008, 0, 0.304], ["O", "4i", 0.411, 0, 0.599], ["O", "8j", 0.1446, 0.2568, 0.7801]], "relaxed_in": "r²SCAN", "starting_structure": "a calculated one from the Materials Project"}, "values": {"sites": {"Pb1": {"Vzz_1e21_V_per_m2": -39.7, "asymmetry": 0.74}, "Pb2": {"Vzz_1e21_V_per_m2": -40.4, "asymmetry": 0.65}, "W": {"Vzz_1e21_V_per_m2": -8.64, "asymmetry": 0.58}, "O1": {"Vzz_1e21_V_per_m2": -0.73, "asymmetry": 0.28, "Vzz_axis": "at 53° to its shortest bond (to Pb)", "isotope": "17O", "quadrupole_coupling_size_MHz": 0.449, "highest_NQR_line_MHz": 0.133}, "O2": {"Vzz_1e21_V_per_m2": 1.75, "asymmetry": 0.37, "Vzz_axis": "along a (towards a neighbouring W)", "isotope": "17O", "quadrupole_coupling_size_MHz": 1.08, "highest_NQR_line_MHz": 0.317}, "O3": {"Vzz_1e21_V_per_m2": 1.89, "asymmetry": 0.16, "Vzz_axis": "at 28° to its shortest bond (to W)", "isotope": "17O", "quadrupole_coupling_size_MHz": 1.17, "highest_NQR_line_MHz": 0.349}, "O4": {"Vzz_1e21_V_per_m2": 1.42, "asymmetry": 0.79, "Vzz_axis": "at 18° to its shortest bond (to W)", "isotope": "17O", "quadrupole_coupling_size_MHz": 0.879, "highest_NQR_line_MHz": 0.241}}}, "ground_state": {"method": "r²SCAN", "program": "dft", "energy_above_hull_meV_per_atom": 5, "magnetic_order": "none"}, "notes_on_the_results": {"notes": ["By Löwdin's projections, O2's p orbital along the axis of Vzz holds 1.55 electrons, and the two across it 1.67 each on average; O3's p orbital along the axis of Vzz holds 1.57 electrons, and the two across it 1.67 each on average; O4's p orbital along the axis of Vzz holds 1.56 electrons, and the two across it 1.65 each on average. These counts move charge from anions to cations, so they compare only between sites with like neighbours, and to about 0.03 electron. In our tests an imbalance of under 0.2 electron followed the gradient poorly.", "We haven't compared a gradient at Pb1, Pb2 and W with measurement, so the known error doesn't cover it."]}, "run_times": {"this_property": ["r²SCAN single point with electric field gradients (16 atoms, 135 k-points): 7 s on 16 vCPUs (AMD EPYC).", "r²SCAN single point (16 atoms, 135 k-points): 10 s on 16 vCPUs (AMD EPYC).", "Together these used 4.5 vCPU-minutes."]}}